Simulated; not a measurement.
{"formula": "AgIn", "space_group": "P-6m2", "property": "electric field gradients and quadrupole couplings", "method": {"name": "r²SCAN", "program": "dft", "known_error": "In our tests on 74 crystals, 83 quadrupole couplings of various elements lay typically 10% from the measured ones, and within 25% four times in five, though small ones can be far off."}, "notes": ["The gradients are for atoms at rest. Vzz is the tensor's principal value of largest size. A coupling is the size of eQVzz/h, for the isotope's tabulated quadrupole moment Q (Stone, IAEA, INDC(NDS)-0833, 2021).", "Spin–orbit coupling is left out, which can move the gradients at and beside In. In our tests it moved some heavy elements' by next to nothing, and Bi's in Bi₂Se₃ by over half."], "caution": "Some of these results are doubtful; see the notes after them.", "structure": {"cell": {"a": 3.21, "c": 4.607}, "sites": [["Ag", "1a", 0, 0, 0], ["In", "1d", "1/3", "2/3", 0.5]], "relaxed_in": "r²SCAN", "starting_structure": "a calculated one from the Alexandria database"}, "values": {"sites": {"Ag": {"Vzz_1e21_V_per_m2": -0.97, "asymmetry": 0.0}, "In": {"Vzz_1e21_V_per_m2": -8.24, "asymmetry": 0.0, "Vzz_axis": "along c", "isotope": "115In", "quadrupole_coupling_size_MHz": 154, "highest_NQR_line_MHz": 25.6}}}, "ground_state": {"method": "r²SCAN", "program": "dft", "energy_above_hull_meV_per_atom": 71, "magnetic_order": "none"}, "notes_on_the_results": {"notes": ["By Löwdin's projections, In's p orbital along the axis of Vzz holds 0.95 electrons, and the two across it 0.67 each on average. These counts move charge from anions to cations, so they compare only between sites with like neighbours, and to about 0.03 electron. In our tests such counts followed large changes of a gradient, but not always those of about 10%.", "At Ag, a coarser mesh of k-points may change the gradient by up to a quarter, or by 0.04 × 10²¹ V/m² where it is small.", "The remaining notes are on the crystal's structure and ground state.", "Another structure of this formula, one from Alexandria in space group Pnma, lies 36 meV per atom below the crystal."]}, "run_times": {"this_property": ["r²SCAN single point with electric field gradients, 2 runs (2 atoms): 28 s (11,250 k-points) and 62 s (29,400 k-points) on 4 vCPUs (Intel Xeon).", "r²SCAN single point (2 atoms, 6,615 k-points): 16 s on 4 vCPUs (Intel Xeon).", "Together these used 7.1 vCPU-minutes."]}}